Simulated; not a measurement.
{"formula": "Sc6Cu2Al", "space_group": "Immm", "property": "magnetic ground state among collinear orders", "method": {"name": "r²SCAN", "program": "dft", "known_error": "On metals with no moment on V to Ni or in an f shell in our tests, it told rightly whether a magnet has a net moment or is an antiferromagnet in 4 of 7, gave moments to 7 of 18 that have no magnetic order, and made weak magnets' moments several times too large. Its competing phases and elements may have used any of our builds. Put on one zero, their energies agreed within 0.13 meV per atom in nine of ten, but about one magnetic run in fifty ended in another state."}, "notes": ["The moments are spins alone, and a site's is that within a sphere whose radius is about 0.4 of its atom's shortest bond.", "A label such as Sc1 counts that element's sites, in the structure's order."], "caution": "Some of these results are doubtful; see the notes after them.", "values": {"magnetic_order": "ferromagnetic", "kind_of_order_is_decided_in_this_method": false, "net_moment_μB_per_formula_unit": 0.46, "magnetisation_T": 0.029, "site_moments_μB": {"Sc1": 0.03, "Sc3": 0.06}, "spin_polarisation_at_fermi_level_percent": -5, "list_of_orders": [{"order": "parallel spins", "energy_meV_per_magnetic_atom": 0}, {"order": "no moments", "energy_meV_per_magnetic_atom": 1.0}]}, "structure": {"cell": {"a": 8.839, "b": 8.983, "c": 9.316}, "sites": [["Sc", "8l", 0, 0.2132, 0.1796], ["Sc", "8m", 0.2947, 0, 0.2371], ["Sc", "8n", 0.3161, 0.2806, 0], ["Cu", "4e", 0.1414, 0, 0], ["Cu", "4i", 0, 0, 0.3719], ["Al", "2b", 0, 0.5, 0.5], ["Al", "2d", 0.5, 0, 0.5]], "relaxed_in": "r²SCAN", "starting_structure": "a calculated one from the Alexandria database"}, "ground_state": {"method": "r²SCAN", "program": "dft", "energy_above_hull_meV_per_atom": 31}, "notes_on_the_results": {"notes": ["By their coarse meshes of k-points, the list's energies can be several meV off.", "The polarisation is averaged over about 0.1 eV, and is negative since it favours the minority spin.", "The magnetic order is undecided, since the lowest states are too close to rank with confidence. One of them has no moments, and the values are for another. DFT often gives a metal weak moments that the real one lacks, so this one's may not be real.", "No state is clearly lower than this one, of those found from eight collinear starts. The list's distances and energies, per magnetic atom, are from rougher runs with fewer k-points, on the structure relaxed from parallel spins. With the full k-points, and relaxed only where that promised a gain, the best other state lies 0.9 meV per magnetic atom higher. One rougher run, whose opposed spins are slight within the atomic spheres, ended 0.8 meV per magnetic atom above parallel spins, and isn't counted among the other states. The atoms that count as magnetic here are 2/3 of the Sc."]}}